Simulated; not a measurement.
{"formula": "KC4O2F2", "space_group": "P2/c", "property": "Bader charges", "method": {"name": "r²SCAN, with Bader's analysis of the density", "program": "our DFT code", "known_error": "In our tests on over 100 crystals, our DFT code's and VASP's mean charges of an element differed by 0.01 e in the median, and by about 0.3 e at most, in perchlorates, where our DFT code's match a calculation with all the electrons."}, "notes": ["Sites are numbered by element in the order of the structure's list, and are given only where an element's atoms differ by 0.05 e or more.", "A Bader charge is not an oxidation state: in a salt it's usually smaller, and in an alloy it also counts how the atoms share the space.", "Our own script averages the atoms' charges, and gives any maximum of the density on a bond between two like atoms of a non-metal or metalloid to those atoms.", "The remaining notes are on the crystal's structure and ground state.", "The gap in r²SCAN is typically 20 to 30% too narrow, by our tests."], "structure": {"cell": {"a": 7.166, "b": 10.831, "c": 7.077, "beta": 111.64}, "sites": [["K", "4g", 0.2372, 0.1129, 0.0284], ["C", "4g", 0.3039, 0.175, 0.5708], ["C", "4g", 0.3144, 0.4058, 0.5967], ["C", "4g", 0.4058, 0.4826, 0.1734], ["C", "4g", 0.4061, 0.2942, 0.6706], ["O", "4g", 0.1663, 0.1339, 0.6226], ["O", "4g", 0.368, 0.1274, 0.445], ["F", "4g", 0.1358, 0.4085, 0.4434], ["F", "4g", 0.3157, 0.3757, 0.0985]], "relaxed_in": "r²SCAN", "starting_structure": "a calculated one from the Materials Cloud three-dimensional crystals database, as copied in the data set Massive Atomic Diversity"}, "values": {"mean_charges_e": {"K": 0.9, "C": 0.76, "O": -1.29, "F": -0.67}, "charges_of_unlike_sites_e": {"C1": 1.81, "C2": 0.59, "C3": 0.61, "C4": 0.03}, "mean_basin_volumes_Å3": {"K": 20.3, "C": 7.5, "O": 18.7, "F": 15.9}}, "ground_state": {"method": "r²SCAN", "program": "our DFT code", "energy_above_hull_meV_per_atom": 255, "magnetic_order": "none"}, "notes_on_the_results": {"notes": ["The basins leave out 7% of the cell, where the density is under 0.001 electrons per bohr³."]}, "run_times": {"this_property": ["Our DFT code, r²SCAN single point with Bader charges (36 atoms, 90 k-points): 21 s on 16 vCPUs (AMD EPYC)."]}}